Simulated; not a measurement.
{"formula": "CuS2O6F2", "space_group": "P-1", "property": "lattice thermal conductivity", "of": {"temperature_K": 600}, "method": {"name": "the phonons' Boltzmann equation with three-phonon, four-phonon and isotope scattering but none by spins, and wave-like tunnelling between branches, on forces from r²SCAN+rVV10", "program": "The DFT code, phono3py 4.13 and FourPhonon 1.3, with our own scripts for the force constants", "known_error": "In our tests near 300 K, some in PBEsol, crystals that were too anharmonic for this method or had imaginary modes came out at 0.3 to 4 times the measured value."}, "notes": ["The crystal is taken as perfectly ordered, and any mixing of its elements on one kind of site, as in a solid solution, would usually lower the conductivity, and greatly if their masses differ widely.", "The forces are those of the antiferromagnetic state that was calculated, at 0 K. Heat that the spins carry is left out, and so is their scattering of phonons. That scattering would lower the lattice's part, above all where the spins are disordered. In our test at 300 K, MnF₂, MnO and MnTe, and NiO and Fe₂O₃ with a U, came out at 0.7 to 1.4 times their measured conductivities, but Cr₂O₃ at 3.4 times.", "An element's sites are numbered in the order in which the structure lists them.", "Wavevectors q are in the reciprocal axes of the conventional cell.", "The remaining notes are on the crystal's structure and ground state.", "Without a U, the gap in r²SCAN+rVV10 of a compound with moments on an open d shell can be several times too narrow.", "r²SCAN+rVV10 can choose the wrong magnetic order, or give one to a crystal that really has none."], "caution": "Some of these results are doubtful; see the notes after them.", "structure": {"cell": {"a": 4.749, "b": 4.929, "c": 6.752, "alpha": 92.41, "beta": 91.25, "gamma": 117.43}, "sites": [["Cu", "1a", 0, 0, 0], ["S", "2i", 0.34, 0.6754, 0.7682], ["O", "2i", 0.0607, 0.706, 0.8243], ["O", "2i", 0.3242, 0.3846, 0.8038], ["O", "2i", 0.3619, 0.0547, 0.1734], ["F", "2i", 0.3276, 0.6863, 0.5382]], "relaxed_in": "r²SCAN+rVV10", "starting_structure": "a calculated one from the Alexandria database"}, "values": {"conductivity_W_per_m_K": null}, "ground_state": {"method": "r²SCAN+rVV10", "program": "dft", "energy_above_hull_meV_per_atom": 0, "magnetic_order": "antiferromagnetic"}, "notes_on_the_results": {"notes": ["The conductivity isn't settled, since the calculation gives its phonons a mean width of 18.1% of their frequencies, counting none as over 100%, which is too wide for the method, whose limit is 8%. That width may be the method's error, since the crystal has stiff bonds, with phonons up to 1361 cm⁻¹, and where such bonds swing, as in a molecular ion, this method can overstate four-phonon scattering. Without four-phonon scattering, whose calculated rates are unsure once they are so high, the mean width would be 4.7%. The fitted force constants give no imaginary phonon.", "Much of the heat would pass by tunnelling between modes, which this method overestimates in a crystal of weakly bound layers, chains or molecules. The solution itself came to 0.96 W/(m K), as a mean over directions. That and the figures below may be far off, and count as no values. In our tests, crystals that were too anharmonic mostly came out at 0.4 to 0.9 times their measured conductivities, but CuI at 4 times. The force constants were fitted to the forces in 70 randomly displaced supercells, with Born charges found by perturbation theory with PBEsol+U, on the crystal as relaxed in that, with a U of 7 eV on Cu.", "By direction, the solution came to 1.34 W/(m K) along a, 1.01 along b and 0.64 along c, and its principal values are 0.62, 0.92 and 1.34. The lowest lies 15° from c. The lowest isn't settled, since much of it is tunnelling between modes, which this method overestimates across weakly bound layers or chains.", "The heat capacity is 2.78 MJ/(m³ K). In displacements as large as classical thermal motion's, the cubic forces are 19% of the harmonic ones. The strongest bonds set that figure, which says little of a loosely held atom. Over all the modes, most of which carry little heat, the phonons' widths are on average 18.1% of their frequencies, and would be 4.7% without four-phonon scattering. Four-phonon collisions make 46% of the scattering of those that carry the heat.", "Half of the heat is carried by phonons below 52 cm⁻¹, and nine tenths below 581, in a spectrum that reaches 1361 and whose widest gap runs from 852 to 1058. Half is carried by free paths of over 2.0 nm, in modes that hold 1.2% of the heat capacity. Half is carried by phonons that are faster than 2.4 km/s, and half by those that live longer than 0.90 ps. These medians follow whichever modes still carry the heat, so more scattering can raise them.", "By frequency, in steps of 200 cm⁻¹ from zero, the shares of the heat are 76, 12, 2, 2, 2 and 2%, with 4% above 1200. By branch, counted from the lowest at each wavevector, the first 6 carry 15, 29, 21, 1, 1 and 1%, and the other 27 together 31%.", "These are the 8 modes with the largest shares of the heat on this mesh of 847 wavevectors, each with its number of equivalent wavevectors, its frequency, speed and lifetime, and their joint share: branch 3 at q = (1/11, 0, 0), ×2, 35 cm⁻¹, 4.9 km/s, 4.2 ps, 2.9%; branch 2 at q = (0, 1/11, 0), ×2, 19 cm⁻¹, 2.8 km/s, 10 ps, 2.4%; branch 3 at q = (0, 0, 1/7), ×2, 20 cm⁻¹, 3.3 km/s, 5.9 ps, 2.1%; branch 2 at q = (1/11, −1/11, 0), ×2, 21 cm⁻¹, 2.9 km/s, 7.2 ps, 1.8%; branch 3 at q = (1/11, 0, −1/7), ×2, 38 cm⁻¹, 4.2 km/s, 3.6 ps, 1.8%; branch 2 at q = (0, 0, 1/7), ×2, 18 cm⁻¹, 3.0 km/s, 5.9 ps, 1.7%; branch 3 at q = (0, 1/11, 0), ×2, 28 cm⁻¹, 3.9 km/s, 3.5 ps, 1.6%; branch 2 at q = (1/11, 0, 0), ×2, 20 cm⁻¹, 2.8 km/s, 5.5 ps, 1.3%. The modes nearest Γ also stand for the longer waves that the mesh misses, so their shares, and those of the lowest frequencies, depend on the mesh. The four-phonon rates are sampled at random, so the lifetime and share of a mode that is scattered mostly that way can be far off.", "It would be 73% higher without four-phonon scattering, the same with one isotope of each element, and the same by relaxation times, which treat every collision as resisting the flow. Tunnelling between modes gives 56% of it, or 0.54 W/(m K), which is left out of the shares of the heat above. Our own correction for the longest sound waves, which phono3py's mesh samples poorly, gives 5% of the conductivity. In grains of 100 nm, whose walls scatter every phonon, it is 0.93 W/(m K), or 97% as much. That includes 0.54 W/(m K) of tunnelling, which was calculated again with the walls' scattering added to the modes' widths. Of the heat in those grains, tunnelling aside, half is carried below 55 cm⁻¹ and nine tenths below 591, and the lowest three branches carry 63%. Tunnelling isn't calculated again for the mean values without four-phonon scattering and with one isotope of each element, but is held at 0.54 W/(m K).", "By the fitted force constants, the lowest optical mode at Γ is 89 cm⁻¹, with 61% of its kinetic energy on O (34% on O1 and 17% on O2), 23% on F and 16% on S; and the lowest mode of the waves that double the cell, at q = (0, 0, 1/2), is 34 cm⁻¹, moving the atoms mostly along b, with 41% of its kinetic energy on O (15% on O1 and 14% on O3), 28% on Cu and 24% on S. Under 40 cm⁻¹ the fit can be off by tens of cm⁻¹, and can hide a weak instability. A mode can be low because its atoms are heavy, so these shares needn't show which atom is held most loosely.", "At 600 K its phonons are strongly damped. Heat then also shifts their frequencies, which is left out, and can change the value by a third or more. The widths and the four-phonon share may be too high, and the conductivity too low, since the crystal has stiff bonds, with phonons up to 1361 cm⁻¹, and where such bonds swing, as in a molecular ion, this method can overstate four-phonon scattering.", "A separate calculation of its harmonic spectrum, by frozen waves, found no imaginary mode at its own wavevectors.", "The remaining notes are on the crystal's structure and ground state.", "The crystal's relaxation began in space group P-3 with 11 atoms in the primitive cell, and didn't keep that symmetry."]}, "run_times": {"this_property": ["Drawing of randomly displaced supercells: 2 s on 4 vCPUs (Intel Xeon).", "r²SCAN+rVV10 single point, 74 runs (spin-polarised): from 16 s (66 atoms, 2×2×2 k-mesh) to 2.1 min (110 atoms, 2×2×2 k-mesh) on 16 vCPUs, summing to 49 min.", "PBEsol+U single point, 4 runs (22 atoms, spin-polarised): from 14 s (18 k-points, light settings) to 19 s (36 k-points) on 4 vCPUs (AMD EPYC), summing to 65 s.", "PBEsol+U search for the lowest filling of the orbitals, 2 runs (22 atoms, spin-polarised, light settings): 6 s (8 k-points) and 11 s (12 k-points) on 4 vCPUs (AMD EPYC).", "PBEsol+U relaxation, 3 runs (22 atoms, spin-polarised): from 11 s (32 k-points, 2 steps) to 38 s (36 k-points, 15 steps) on 16 vCPUs (AMD EPYC), summing to 77 s.", "PBEsol+U single point with band energies, 2 runs (22 atoms, 128 k-points, spin-polarised): 27 s (bands at 51 k-points) and 39 s (bands at 110 k-points) on 16 vCPUs (AMD EPYC).", "PBEsol+U DFPT permittivity and Born charges with their ground state (22 atoms, 48 k-points, 96-point k-mesh for the field's response in a reduced basis, spin-polarised): 3.8 min on 16 vCPUs (AMD EPYC).", "phono3py and FourPhonon, phonon Boltzmann transport with three-phonon scattering and randomly sampled four-phonon processes, after a fit of force constants to given forces (11 atoms, 847 three-phonon q-points): 9.6 min on 16 vCPUs (AMD EPYC).", "Together these used 17 vCPU-hours."]}}